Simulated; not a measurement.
{"formula": "BiTiSbO6", "space_group": "P312", "property": "Raman spectrum", "method": {"name": "harmonic modes at Γ, from force constants, Born charges and Raman tensors by perturbation theory in r²SCAN, with Placzek's formula for a powder's areas at 532 nm and 300 K, off resonance", "program": "The DFT code, with our own scripts for the modes, their symmetries and their areas", "known_error": "In our tests on 40 insulators, half of 110 measured Raman lines were met within 1.4%, and nine in ten within 7%; the line of largest area was the one that is measured strongest in 8 of 10 crystals (whose spectra we took from memory), and no efficiency was set against a measured one."}, "notes": ["Strongest means of largest area. Widths aren't calculated, and a narrow line may stand taller.", "Only a few kinds of bond are examined in naming a mode's motion, so it may also stretch others.", "The vibrations are calculated without spin–orbit coupling, which can shift them with such heavy atoms.", "Stability away from Γ wasn't calculated.", "The remaining notes are on the crystal's structure and ground state.", "With spin–orbit coupling a gap in r²SCAN is usually too narrow, so it needn't be nearer the real one than the gap without."], "caution": "Some of these results are doubtful; see the notes after them.", "values": {"lines_allowed_by_symmetry": 11, "strongest_line_cm-1": 666, "strongest_line_percent_of_area": 32, "strongest_line_efficiency_1e-9_per_cm_per_sr": 480, "total_efficiency_1e-9_per_cm_per_sr": 1500, "lines": [{"frequency_cm-1": 93, "symmetry": "E", "area_percent_of_strongest": 7, "kinetic_energy_and_motion": "Bi 55%, O 22%, Sb 19%"}, {"frequency_cm-1": 231, "symmetry": "E", "area_percent_of_strongest": 11, "kinetic_energy_and_motion": "O 93%"}, {"frequency_cm-1": 291, "symmetry": "E", "area_percent_of_strongest": 14, "kinetic_energy_and_motion": "O 79%"}, {"frequency_cm-1": 343, "symmetry": "A1", "area_percent_of_strongest": 4, "kinetic_energy_and_motion": "O 100%"}, {"frequency_cm-1": 346, "symmetry": "E", "area_percent_of_strongest": 47, "kinetic_energy_and_motion": "Ti 62%, O 29%; stretches Ti–O"}, {"frequency_cm-1": 371, "symmetry": "E", "area_percent_of_strongest": 10, "kinetic_energy_and_motion": "O 74%, Sb 22%"}, {"frequency_cm-1": 459, "symmetry": "E", "area_percent_of_strongest": 12, "kinetic_energy_and_motion": "O 97%; stretches Ti–O"}, {"frequency_cm-1": 506, "symmetry": "E", "area_percent_of_strongest": 47, "kinetic_energy_and_motion": "O 92%; stretches Sb–O"}, {"frequency_cm-1": 638, "symmetry": "E", "area_percent_of_strongest": 42, "kinetic_energy_and_motion": "O 93%; stretches Sb–O"}, {"frequency_cm-1": 654, "symmetry": "A1", "area_percent_of_strongest": 14, "kinetic_energy_and_motion": "O 100%; stretches Ti–O"}, {"frequency_cm-1": 666, "symmetry": "A1", "area_percent_of_strongest": 100, "kinetic_energy_and_motion": "O 100%; stretches Sb–O"}], "optical_modes_by_where_symmetry_allows_them": {"Raman": "3A1", "infrared": "5A2", "Raman and infrared": "8E"}, "mean_electronic_permittivity": 5.4}, "structure": {"cell": {"a": 5.231, "c": 4.961}, "sites": [["Bi", "1a", 0, 0, 0], ["Ti", "1d", "1/3", "2/3", 0.5], ["Sb", "1f", "2/3", "1/3", 0.5], ["O", "6l", 0.0022, 0.3715, 0.2825]], "relaxed_in": "r²SCAN", "starting_structure": "a calculated one, made by putting other elements into a structure from the Materials Project or the Crystallography Open Database and relaxing it with the learned potential PET-OMat"}, "ground_state": {"method": "r²SCAN", "program": "dft", "energy_above_hull_meV_per_atom": 27, "magnetic_order": "none"}, "notes_on_the_results": {"notes": ["In the vibration at 666 cm⁻¹, with the largest move of an atom taken as 0.1 Å, the first-order changes of length include +0.10 Å for Sb–O (1.98 Å long) and −0.08 Å for Bi–O (2.39 Å long).", "With a least direct gap of only 2.21 eV in r²SCAN, the Raman strengths are rough, and in our test a gap of 1.2 eV gave ZnO the wrong strongest line. They grow fast as a gap narrows, so any error in the gap shows in them, and a laser of 2.33 eV that is near the real gap, or above it, gives other strengths, by resonance.", "The polar mode at 25 cm⁻¹ is so soft that a small error in the forces would move it far.", "Polar modes are given at their transverse frequencies, with only the Raman area that is scattered within about 15 cm⁻¹ of those. Their longitudinal and oblique waves scatter at other frequencies, up to 706 cm⁻¹, and are left out of the lines, the total and the shares.", "The remaining notes are on the crystal's structure and ground state.", "Without spin–orbit coupling, a wide gap in r²SCAN of an oxide of Bi is typically within about 10% of the measured edge of absorption."]}, "run_times": {"this_property": ["r²SCAN DFPT Γ-point phonons, permittivity and Born charges with their ground state (9 atoms, 150 k-points, further k-points of its own for the field's response): 44 s on 16 vCPUs (Intel Xeon).", "r²SCAN DFPT Γ-point phonons with their ground state (9 atoms, 576 k-points): 75 s on 16 vCPUs (Intel Xeon).", "r²SCAN DFPT Raman tensors and χ⁽²⁾ with their ground state (9 atoms, 5×5×5 k-mesh, further k-points of its own for the field's response): 37 s on 16 vCPUs (Intel Xeon).", "Together these used 42 vCPU-minutes."]}}